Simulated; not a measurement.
{"formula": "HfFe4Ge6", "space_group": "I-42m", "property": "magnetic moments under pressure", "method": {"name": "r²SCAN, from cells of slightly less and more volume with the shape and atoms relaxed, at 0 K", "program": "dft", "known_error": "In our tests of r²SCAN on three strongly magnetic metals, the net moment's fall with pressure was within 12% of the measured one in two of them, but three times too small in YFe₂, and in 29 crystals whose d ln m/d ln V was 1 or more, another meta-GGA found no magnetic order in half, and typically differed by a factor of two in the rest."}, "notes": ["The values leave out spin–orbit coupling.", "The remaining notes are on the crystal's structure and ground state.", "r²SCAN puts the magnetic metals Cr, Fe and Co too low in energy beside many of their compounds, so one that has been made can seem unstable, most of all where that element is among its competing phases.", "r²SCAN can give a metal moments that are too large, or that the real one lacks, and can choose the wrong order."], "caution": "The crystal's structure or ground state is in some doubt; see the notes after the results.", "structure": {"cell": {"a": 6.094, "c": 8.699}, "sites": [["Hf", "2a", 0, 0, 0], ["Fe", "8i", 0.1737, 0.1737, 0.4211], ["Ge", "4c", 0, 0.5, 0], ["Ge", "8i", 0.1756, 0.1756, 0.7073]], "relaxed_in": "r²SCAN", "starting_structure": "a calculated one from the Alexandria database"}, "values": {"log_moment_slope_with_log_volume": 9.15, "hydrostatic_bulk_modulus_GPa": 123}, "ground_state": {"method": "r²SCAN", "program": "dft", "energy_above_hull_meV_per_atom": 155, "magnetic_order": "antiferromagnetic"}, "notes_on_the_results": {"notes": ["With 2% less and more volume (steps of 0.02 in ln V), and the shape and atoms relaxed, in the same magnetic order, the pressure changes by +2.58 and −2.33 GPa, which is a bulk modulus of 123 GPa. Each 1% of volume changes a by 0.33% and c by 0.35%.", "The integral of the spin density's size, which is 0.43 μB per atom, changes by −19.99% when squeezed and by +16.60% when stretched, so d ln m/d ln V is 9.15.", "The remaining notes are on the crystal's structure and ground state.", "In its magnetic order, a distortion shifts atoms by up to 0.02 Å, which is averaged out in the structure that is given."]}, "run_times": {"this_property": ["r²SCAN relaxation in a fixed cell, 7 runs (11 atoms, 8×8×8 k-mesh, spin-polarised): from 68 s (2 steps) to 2.1 min (3 steps) on 16 vCPUs (AMD EPYC), summing to 12 min."]}}